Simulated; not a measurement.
{"formula": "TiO2", "space_group": "Pbcn", "property": "shifts of the vibrations at Γ with pressure", "method": {"name": "harmonic modes at Γ, from force constants by perturbation theory in r²SCAN, in cells with 2% less and more volume, with the shape and atoms relaxed", "program": "The DFT code, with our own scripts for the modes and their slopes", "known_error": "In our tests on 14 insulators without moments, half of 62 measured slopes, all under 10 cm⁻¹ per GPa, were met within 0.4, and nine in ten within 1.1."}, "notes": ["A Grüneisen parameter is −d ln ν/d ln V, and a slope is that times the frequency over the bulk modulus, both at zero pressure and 0 K.", "In our tests, two codes' Grüneisen parameters differed by up to 0.15 for lines above 170 cm⁻¹, and mostly by up to 0.4 for those from 90 to 150, and none under 90 was compared. For a line near 90 cm⁻¹ that pressure softens fast, they were −5.9 and −4.4.", "Polar modes are taken at their transverse frequencies.", "The remaining notes are on the crystal's structure and ground state.", "A real form can lie above another if it is made at high pressure or temperature. DFT can also misrank two forms, as r²SCAN puts rutile above anatase, and hcp Co above bcc.", "In a wide-gap oxide of Ti, V, Nb, Ta, Mo or W, the gap in r²SCAN is typically 0 to 15% below the measured edge of absorption, by our tests."], "values": {"highest_mode_slope_cm-1_per_GPa": 4.1, "highest_mode_gruneisen_parameter": 1.13, "least_gruneisen_parameter_of_modes_from_50_cm-1": -0.11, "modes": [{"frequency_cm-1": 147, "symmetry": "B3g", "allowed_in": "Raman", "gruneisen_parameter": 4.3, "slope_cm-1_per_GPa": 2.8, "kinetic_energy_and_motion": "Ti 96%"}, {"frequency_cm-1": 170, "symmetry": "B1g", "allowed_in": "Raman", "gruneisen_parameter": 4.39, "slope_cm-1_per_GPa": 3.3, "kinetic_energy_and_motion": "Ti 94%"}, {"frequency_cm-1": 177, "symmetry": "Ag", "allowed_in": "Raman", "gruneisen_parameter": 0.58, "slope_cm-1_per_GPa": 0.5, "kinetic_energy_and_motion": "Ti 89%"}, {"frequency_cm-1": 200, "symmetry": "B1u", "allowed_in": "infrared", "gruneisen_parameter": 3.57, "slope_cm-1_per_GPa": 3.1, "kinetic_energy_and_motion": "O 65%, Ti 35%; stretches Ti–O"}, {"frequency_cm-1": 201, "symmetry": "B3u", "allowed_in": "infrared", "gruneisen_parameter": 3.38, "slope_cm-1_per_GPa": 3.0, "kinetic_energy_and_motion": "O 64%, Ti 36%"}, {"frequency_cm-1": 232, "symmetry": "B3g", "allowed_in": "Raman", "gruneisen_parameter": -0.11, "slope_cm-1_per_GPa": -0.1, "kinetic_energy_and_motion": "O 95%"}, {"frequency_cm-1": 255, "symmetry": "B1u", "allowed_in": "infrared", "gruneisen_parameter": 0.22, "slope_cm-1_per_GPa": 0.2, "kinetic_energy_and_motion": "O 88%"}, {"frequency_cm-1": 295, "symmetry": "B1g", "allowed_in": "Raman", "gruneisen_parameter": 0.37, "slope_cm-1_per_GPa": 0.5, "kinetic_energy_and_motion": "Ti 92%"}, {"frequency_cm-1": 296, "symmetry": "B3u", "allowed_in": "infrared", "gruneisen_parameter": 0.07, "slope_cm-1_per_GPa": 0.1, "kinetic_energy_and_motion": "Ti 93%"}, {"frequency_cm-1": 303, "symmetry": "B2u", "allowed_in": "infrared", "gruneisen_parameter": 1.01, "slope_cm-1_per_GPa": 1.4, "kinetic_energy_and_motion": "O 62%, Ti 38%"}, {"frequency_cm-1": 314, "symmetry": "Au", "allowed_in": "neither Raman nor infrared", "gruneisen_parameter": 0.74, "slope_cm-1_per_GPa": 1.0, "kinetic_energy_and_motion": "Ti 73%, O 27%"}, {"frequency_cm-1": 320, "symmetry": "Ag", "allowed_in": "Raman", "gruneisen_parameter": -0.09, "slope_cm-1_per_GPa": -0.1, "kinetic_energy_and_motion": "O 91%"}, {"frequency_cm-1": 336, "symmetry": "B1g", "allowed_in": "Raman", "gruneisen_parameter": 0.47, "slope_cm-1_per_GPa": 0.7, "kinetic_energy_and_motion": "O 96%"}, {"frequency_cm-1": 346, "symmetry": "B2g", "allowed_in": "Raman", "gruneisen_parameter": 2.5, "slope_cm-1_per_GPa": 3.8, "kinetic_energy_and_motion": "Ti 70%, O 30%"}, {"frequency_cm-1": 354, "symmetry": "B3u", "allowed_in": "infrared", "gruneisen_parameter": 3.14, "slope_cm-1_per_GPa": 4.9, "kinetic_energy_and_motion": "O 95%; stretches Ti–O"}, {"frequency_cm-1": 362, "symmetry": "Au", "allowed_in": "neither Raman nor infrared", "gruneisen_parameter": 0.16, "slope_cm-1_per_GPa": 0.3, "kinetic_energy_and_motion": "O 82%, Ti 18%"}, {"frequency_cm-1": 396, "symmetry": "B3g", "allowed_in": "Raman", "gruneisen_parameter": 1.96, "slope_cm-1_per_GPa": 3.4, "kinetic_energy_and_motion": "O 82%, Ti 18%"}, {"frequency_cm-1": 422, "symmetry": "B1u", "allowed_in": "infrared", "gruneisen_parameter": 2.2, "slope_cm-1_per_GPa": 4.1, "kinetic_energy_and_motion": "O 62%, Ti 38%; stretches Ti–O"}, {"frequency_cm-1": 424, "symmetry": "B2g", "allowed_in": "Raman", "gruneisen_parameter": 0.48, "slope_cm-1_per_GPa": 0.9, "kinetic_energy_and_motion": "O 98%"}, {"frequency_cm-1": 429, "symmetry": "Ag", "allowed_in": "Raman", "gruneisen_parameter": 1.49, "slope_cm-1_per_GPa": 2.8, "kinetic_energy_and_motion": "O 100%; stretches Ti–O"}, {"frequency_cm-1": 435, "symmetry": "B2u", "allowed_in": "infrared", "gruneisen_parameter": 0.83, "slope_cm-1_per_GPa": 1.6, "kinetic_energy_and_motion": "O 98%"}, {"frequency_cm-1": 440, "symmetry": "B1g", "allowed_in": "Raman", "gruneisen_parameter": 2.06, "slope_cm-1_per_GPa": 4.0, "kinetic_energy_and_motion": "O 92%; stretches Ti–O"}, {"frequency_cm-1": 452, "symmetry": "B3g", "allowed_in": "Raman", "gruneisen_parameter": 2.01, "slope_cm-1_per_GPa": 4.0, "kinetic_energy_and_motion": "O 52%, Ti 48%; stretches Ti–O"}, {"frequency_cm-1": 484, "symmetry": "B3u", "allowed_in": "infrared", "gruneisen_parameter": 1.85, "slope_cm-1_per_GPa": 3.9, "kinetic_energy_and_motion": "O 94%; stretches Ti–O"}, {"frequency_cm-1": 517, "symmetry": "Au", "allowed_in": "neither Raman nor infrared", "gruneisen_parameter": 2.18, "slope_cm-1_per_GPa": 4.9, "kinetic_energy_and_motion": "O 91%; stretches Ti–O"}, {"frequency_cm-1": 529, "symmetry": "B2g", "allowed_in": "Raman", "gruneisen_parameter": 0.8, "slope_cm-1_per_GPa": 1.9, "kinetic_energy_and_motion": "O 77%, Ti 23%"}, {"frequency_cm-1": 538, "symmetry": "Ag", "allowed_in": "Raman", "gruneisen_parameter": 2.2, "slope_cm-1_per_GPa": 5.2, "kinetic_energy_and_motion": "O 98%; stretches Ti–O"}, {"frequency_cm-1": 550, "symmetry": "B1u", "allowed_in": "infrared", "gruneisen_parameter": 1.3, "slope_cm-1_per_GPa": 3.1, "kinetic_energy_and_motion": "Ti 55%, O 45%; stretches Ti–O"}, {"frequency_cm-1": 569, "symmetry": "B1g", "allowed_in": "Raman", "gruneisen_parameter": 2.1, "slope_cm-1_per_GPa": 5.2, "kinetic_energy_and_motion": "O 98%; stretches Ti–O"}, {"frequency_cm-1": 625, "symmetry": "B3g", "allowed_in": "Raman", "gruneisen_parameter": 1.5, "slope_cm-1_per_GPa": 4.1, "kinetic_energy_and_motion": "O 67%, Ti 33%; stretches Ti–O"}, {"frequency_cm-1": 633, "symmetry": "Au", "allowed_in": "neither Raman nor infrared", "gruneisen_parameter": 1.68, "slope_cm-1_per_GPa": 4.7, "kinetic_energy_and_motion": "O 100%; stretches Ti–O"}, {"frequency_cm-1": 709, "symmetry": "B2u", "allowed_in": "infrared", "gruneisen_parameter": 1.07, "slope_cm-1_per_GPa": 3.3, "kinetic_energy_and_motion": "O 100%; stretches Ti–O"}, {"frequency_cm-1": 822, "symmetry": "B2g", "allowed_in": "Raman", "gruneisen_parameter": 1.13, "slope_cm-1_per_GPa": 4.1, "kinetic_energy_and_motion": "O 95%; stretches Ti–O"}], "bulk_modulus_GPa": 228, "percent_change_of_axes_for_1_percent_of_volume": {"a": 0.3, "b": 0.43, "c": 0.28}}, "measured": ["Measured: bulk modulus 258 GPa (powder).", "Measured: bulk modulus 206 GPa (quasi-hydrostatic compression in a laser-heated diamond anvil cell)."], "structure": {"cell": {"a": 4.545, "b": 5.513, "c": 4.894}, "sites": [["Ti", "4c", 0, 0.1757, 0.25], ["O", "8d", 0.2289, 0.1182, 0.5808]], "relaxed_in": "r²SCAN", "starting_structure": "a measured one from the Crystallography Open Database"}, "ground_state": {"method": "r²SCAN", "program": "dft", "energy_above_hull_meV_per_atom": 8, "magnetic_order": "none"}, "notes_on_the_results": {"notes": ["A separate calculation of its harmonic spectrum, by frozen waves, found no imaginary mode at its own wavevectors.", "The remaining notes are on the crystal's structure and ground state.", "The crystal lies 8 meV per atom above another structure of this formula, a measured one (COD 7206075) in space group I4_1/amd."]}, "run_times": {"this_property": ["r²SCAN relaxation in a fixed cell, 6 runs (12 atoms, 300 k-points): from 6 s (1 step) to 9 s (4 steps) on 16 vCPUs (AMD EPYC), summing to 48 s.", "r²SCAN DFPT Γ-point phonons with their ground state, 3 runs (12 atoms, 72 k-points): 12 to 16 s each on 16 vCPUs (AMD EPYC), summing to 43 s.", "Together these used 24 vCPU-minutes."]}}